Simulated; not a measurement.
{"formula": "Rb4P2Se6·4H2O", "space_group": "Pnnm", "property": "spin–orbit splittings at the band edges", "method": {"name": "r²SCAN with spin–orbit coupling", "program": "dft", "known_error": "In our tests on 11 semiconductors with no atom heavier than tellurium, r²SCAN's split-off energies were typically 5% under the measured ones (in Carrier and Wei, arXiv:cond-mat/0403409), while its gaps are usually too narrow, and its spin splittings have had only one test against measurement (Sakano et al., arXiv:1205.3005)."}, "notes": ["The bands, and so the gap, were made self-consistent with spin–orbit coupling, with no atom moved.", "The crystal has an inversion, which with time reversal keeps every level twofold, so no band's spins are split.", "Coordinates of k are in the reciprocal axes of the conventional cell.", "The remaining notes are on the crystal's structure and ground state.", "The gap in r²SCAN is typically 20 to 30% too narrow, by our tests."], "structure": {"cell": {"a": 9.868, "b": 12.453, "c": 7.573}, "sites": [["Rb", "2a", 0, 0, 0], ["Rb", "2b", 0, 0, 0.5], ["Rb", "4g", 0.1111, 0.3318, 0], ["H", "8h", 0.0561, 0.7626, 0.3089], ["H", "8h", 0.1608, 0.8191, 0.1888], ["P", "4g", 0.3846, 0.9919, 0], ["O", "8h", 0.0752, 0.8308, 0.2515], ["Se", "4g", 0.3518, 0.8166, 0], ["Se", "8h", 0.1893, 0.5685, 0.2602]], "relaxed_in": "r²SCAN", "starting_structure": "a calculated one from the Materials Project"}, "values": {"r²SCAN_gap_without_the_coupling_eV": 1.87, "r²SCAN_gap_with_the_coupling_eV": 1.86, "valence_top_at": "Γ", "conduction_bottom_at": "near k = (0.17, 0, 0)", "valence_spin_splitting_meV": 0, "valence_spin_splitting_coefficient_α_eV_Å": 0, "conduction_spin_splitting_meV": 0, "conduction_spin_splitting_coefficient_α_eV_Å": 0}, "ground_state": {"method": "r²SCAN", "program": "dft", "energy_above_hull_meV_per_atom": 5, "magnetic_order": "none"}, "notes_on_the_results": {"notes": ["Without the coupling, neither edge is a threefold level that lies clear of the other bands, so no split-off energy is given."]}, "run_times": {"this_property": ["r²SCAN+SOC single point with band energies (48 atoms, 12 k-points, with a search for the band edges over many further k-points): 51 s on 16 vCPUs (AMD EPYC)."]}}